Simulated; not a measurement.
{"title": "A matched pair for the selective deposition of Mo: MoCl₅, with SiMe₃(NMe₂) as the inhibitor, on oxidised Cu and on SiO₂", "precursor": "MoCl₅ [molybdenum pentachloride]", "inhibitor": "SiMe₃(NMe₂) [(dimethylamino)trimethylsilane]", "co-reactant": "H₂ [hydrogen]", "series": ["Selective deposition: MoCl₅ [molybdenum pentachloride], after SiMe₃(NMe₂) [(dimethylamino)trimethylsilane], on two surfaces. The first is each member in turn, and the second is amorphous SiO₂ with 4.1 OH per nm²", "Selective deposition: MoCl₅ [molybdenum pentachloride], after each inhibitor, on two surfaces. The first is Cu₂O(100) with 5.6 bridging OH per nm² (a model of copper's native oxide), and the second is amorphous SiO₂ with 4.1 OH per nm²"], "method": "Plane-wave PAW DFT, on periodic slabs. Learned potentials quenched any glass and proposed the poses and paths, and r²SCAN+rVV10 refined the lowest, so it gives the structures, bond lengths and charges. The other functionals' energies are single points on those structures, with hybrids only where the slab has a gap. A lower pose or path may exist, and only a few sorts of first reaction were searched. On a layer those were up to three sorts at what is left of the surface, and one attack on the inhibitor.", "known_errors": "Such calculations failed our test of whether they predict a measured selectivity. A kinetic rule, which we fixed beforehand, turned their energies into a call of growth on one surface, on the other, or with no selectivity. It was right for 22 of 50 published cases (44%), where always saying “no selectivity” is right for 25. Of the 25 selective cases it got 6 and had 3 backwards, and it called 9 of the other 25 selective. Where all the functionals agreed it was right for 19 of 38. On 24 further cases it got 11, as does that same guess. This tests the slabs, the energies and that rule together, and says nothing of any one energy's accuracy. The simpler comparisons of rates that are given here weren't tested themselves, and neither they nor the methods' agreement should be read as a forecast of whether or where a film grows. Each surface is one small, ideal patch, which is taken to stay as it is. A rate is that of the most reactive site that was found, however scarce, so a face with few such sites can seem as reactive as one with many. Steps, grain boundaries, dirt, later reactions, the precursor's decomposition in the gas and the growth of nuclei are left out, so a ratio of first steps' rates isn't a film's selectivity. This method's transition states missed our check against measurements: r²SCAN+rVV10 put 18 of 19, mostly of small molecules on silicon and metals, lower against the gas than experiments do, and was off by 0.38 eV on average (76% of their mean size, or 3.7 decades in a rate at 250 °C), and rev-vdW-DF2 by 0.30 eV (59%). A second check judged r²SCAN+rVV10's mean errors by pass marks that we fixed beforehand. Its measurements are mostly of small molecules, and its desorptions mostly of weakly bound ones, near 200 K. The 55 free-energy barriers to desorption from metals were 22% off, mostly too high, which passes, but is no better than guessing one value for all (rev-vdW-DF2 was 30% off, mostly too low, and misses). Without Au and Ag r²SCAN+rVV10's error is 32%, which would miss. The 31 on bare oxides and graphite were 18% off, which passes (rev-vdW-DF2 was 29% off, and misses). The 20 prefactors of desorption were 1.5 decades off, mostly too high, which only just passes, but is no better than guessing one value for all. The 16 free-energy barriers to a first reaction on metals were 26% off, mostly too low, which misses (rev-vdW-DF2 was 26% off, mostly too low, and misses). The 14 free-energy barriers to a layer's decomposition on metals were 51% off, mostly too high, which misses, and is no better than guessing one value for all (rev-vdW-DF2 was 50% off, and misses). The worst was four times too high, in a perfect layer that left its fragments no free site, and 3 more layers gave no value. The 10 chances that a precursor reacts at a collision were 4.2 decades off, too high in 8, which misses, and is no better than guessing one value for all (rev-vdW-DF2 was 4.0 decades off, too high in 8, and misses). About half of those references are our estimates from the dose that saturates a face, whereas the calculation is for its best site. The 12 chances that H₂ or CH₄ reacts at a collision with a metal were 1.6 decades off, too high in 12, which passes (rev-vdW-DF2 was 1.0 decades off, too high in 10, and passes). The 43 full layers' densities were 27% off, which misses. On metals the outcome was right for 42 of 43 molecules that react on heating, and 18 of 27 that leave whole, which misses. Another 5 of its slowest cases hadn't ended. No rate was checked for a precursor of Mo, Ru or Hf, on a native oxide, or for any precursor on a layer. The SiO₂ slab isn't in its lowest form. The values here count from the slab as it was prepared, unless they say otherwise.", "definitions": "Energies are electronic ones, in eV, with no zero-point term. A binding energy, a top and a reaction energy count from the surface and the molecule apart, and are negative where they lie lower. A reaction's top is its highest saddle, or what stands in for one, and its products may lie higher still. Its barrier is that top above the whole molecule's bound state, as it's given. No barrier was searched between that state and the gas or a path's start, so the desorption barrier is taken as the binding's size. A reaction's values are those of the site where its path was followed, and its product may lie lower at another. A table of the fastest reaction's rates takes each method's own fastest at each temperature. But on a layer each reaction's way in from the gas was followed too, and gives the top where it's the harder step. A layer's loss counts from the intact layer, with any co-reactant apart. It's that of one of the better-held molecules, so a weaker one may go sooner, and the last ones later. A method that has no value for it is given r²SCAN+rVV10's in the fates. Those and the uptakes are a freshly dosed layer's, before any co-reactant. A star marks what is bound to the surface, and ·H a molecule or ligand that has taken up a hydrogen.", "rates": {"about": "Rates are by transition-state theory, from each named method's energies on r²SCAN+rVV10's structures, with a value for each temperature. The spread is the range of the methods' logarithms. rev-vdW-DF2 and optB88-vdW are close kin, so their agreement shows little. Gases are ideal, with their translation, rigid rotation, symmetry number and spin. Calculated vibrations are r²SCAN+rVV10's harmonic ones, of the whole molecule and of the surface's light atoms that it engages. A small imaginary one counts as real, and any under 50 cm⁻¹ is raised to that. Vibrations from the clean face are r²SCAN+rVV10's harmonic ones for the same sort of state without the inhibitor, so they leave out any entropy that crowding takes. Estimated vibrations come from a rule of ours, which turns a gas's rigid motions into soft vibrations and is fitted to calculated ones, so their prefactors are only typical ones. On 919 calculated states, most of them outside that fit, it misses the free energy's thermal part by 12% on average (about 13-fold in a rate at 280 °C), and by far more with bulky ligands, so it's shifted to match a like calculated state where there is one. Every site is taken to cover 0.2 nm², to match the calculated one, to ignore its neighbours and to trap each molecule that strikes it while it's empty. Desorption follows from that by detailed balance. “At once” marks a constant over kT/h, about 10¹³ s⁻¹, where this theory fails and no spread is given. A reaction's rate is how fast an unreacted site is converted for good, if that were its only reaction. A product can fall back until its by-product leaves, or until a further step uses it up, which is assumed to take a second. Only the time that a site spends unreacted is counted, so a rate can exceed that step's. A layer's group that leaves as a molecule counts as lost only once it's in the gas. The rate includes the wait for a molecule, so it can't exceed the collisions, and methods that all reach that limit may still differ on the barrier. Tunnelling, other conformers and a weakly bound molecule's free gliding are left out, so the spread isn't the whole error. These are single steps on an ideal face, and not rates of growth.", "celsius": [250, 400, 550], "pressures_Pa": {"inhibitor": 100, "co-reactant": 100}}, "surfaces": {"oxidised Cu": {"is": "Cu₂O(100) with 5.6 bridging OH per nm² (a model of copper's native oxide)", "note": "A real native oxide is disordered, can have Cu(II) at its top, and has the metal beneath it. This slab has none of those, and no Cu that lacks a bond.", "slab's_band_edges_from_the_vacuum_eV": {"r²SCAN+rVV10": {"highest_filled": -4.16, "lowest_empty": -3.0}, "HSE06-D3(BJ)": {"highest_filled": -4.9, "lowest_empty": -2.51}}}, "SiO₂": {"is": "amorphous SiO₂ with 4.1 OH per nm²", "note": "This is one patch of 1.5 nm² of one glass, whose sites differ from each other and from other patches'. It has strained small rings, and hollows about 5 Å deep.", "slab's_band_edges_from_the_vacuum_eV": {"r²SCAN+rVV10": {"highest_filled": -8.15, "lowest_empty": -1.93}, "HSE06-D3(BJ)": {"highest_filled": -9.09, "lowest_empty": -1.75}}}}, "precursor_on_the_clean_surfaces": {"oxidised Cu": {"cell": "1.43 nm², 120 atoms before the gas, 1×1 k-points and 540 eV", "doubts": ["Some of these results are doubtful; see the notes after them."], "whole_molecule": {"held_by": "1 bond between its Mo and the face's O, 1 bond between its Cl and the face's Cu and 2 hydrogen bonds between its Cl and the face's H", "shortest_distances_Å": {"its Mo to the face's O": 2.02, "its Cl to the face's Cu": 2.34, "its Cl to the face's H": 2.41}, "its_most_stretched_bond": "Mo–Cl, by 8%", "bader_charge_of_the_bound_molecule_e": -0.99, "binding_energy_eV": {"r²SCAN+rVV10": -2.88, "rev-vdW-DF2": -1.85, "optB88-vdW": -2.1, "HSE06-D3(BJ)": -2.59, "spread": "1.03 eV (36%)"}, "vibrations": "calculated", "desorption": {"log10_prefactor_per_second_at_400_C": 17.3, "log10_rate_constant_per_second": {"r²SCAN+rVV10": [-9.3, -3.3, 0.4], "rev-vdW-DF2": [0.6, 4.4, 6.7], "optB88-vdW": [-1.7, 2.5, 5.2], "HSE06-D3(BJ)": [-6.5, -1.2, 2.1], "spread": [9.9, 7.7, 6.3]}}}, "fastest_reaction_by_r²SCAN+rVV10_at_400_C": {"equation": "O–H* + MoCl₅ → O–MoCl₄* + HCl", "sort": "exchange of its Cl with the face's O–H", "lengths_at_its_top_Å": {"O–H, parting": 1.51, "H–Cl, forming": 1.38, "Mo–O, forming": 1.98}, "reaction_energy_with_the_by_product_in_the_gas_eV": {"r²SCAN+rVV10": -2.29, "rev-vdW-DF2": -1.66, "optB88-vdW": -1.86, "HSE06-D3(BJ)": -2.23, "spread": "0.63 eV (28%)"}, "desorption_barrier_of_the_by_product_eV": {"r²SCAN+rVV10": 0.49, "rev-vdW-DF2": 0.36, "optB88-vdW": 0.42, "HSE06-D3(BJ)": 0.43, "spread": "0.13 eV (27%)"}, "vibrations": "calculated", "log10_prefactor_per_second_at_400_C": 13.6, "notes_on_the_results": {"doubts": ["A path with a saddle 0.15 eV lower was passed over, for its poorer product or its other stages."]}}, "log10_rate_of_the_fastest_reaction_per_site_per_second": {"r²SCAN+rVV10": [4.1, 4.1, 4.0], "rev-vdW-DF2": [4.1, 4.1, 4.0], "optB88-vdW": [4.1, 4.1, 4.0], "HSE06-D3(BJ)": [4.1, 4.1, 4.0], "spread": [0.0, 0.0, 0.0]}, "other_reactions": [{"equation": "MoCl₅ → MoCl₄* + Cl*", "doubts": ["Some of these results are doubtful; see the notes after them."], "notes_on_the_results": {"doubts": ["At 400 °C its product mostly falls back.", "Another proposed path, which might be lower, came to nothing in DFT.", "The total spin changes on its way, and that crossing wasn't calculated.", "Its product is only a shoulder just past the saddle, and no settled form of it was found."]}}], "notes_on_the_results": {"doubts": ["The face has rearranged under the bound molecule, in that 1 of its Cu–O bonds parted. The binding includes that, and no barrier to it was searched for.", "In r²SCAN+rVV10 both the bound molecule and the face have gained spin, so an electron has probably moved between them, and the binding includes that."]}}, "SiO₂": {"cell": "1.45 nm², 101 atoms before the gas, 1×1 k-points and 540 eV", "whole_molecule": {"held_by": "1 bond between its Mo and the face's O and 1 hydrogen bond between its Cl and the face's H", "shortest_distances_Å": {"its Mo to the face's O": 2.28, "its Cl to the face's H": 2.11}, "bader_charge_of_the_bound_molecule_e": -0.04, "binding_energy_eV": {"r²SCAN+rVV10": -1.08, "rev-vdW-DF2": -0.9, "optB88-vdW": -1.18, "HSE06-D3(BJ)": -1.15, "spread": "0.28 eV (26%)"}, "vibrations": "calculated", "desorption": {"log10_prefactor_per_second_at_400_C": 17.6, "log10_rate_constant_per_second": {"r²SCAN+rVV10": [8.3, 10.4, 11.7], "rev-vdW-DF2": [11.7, 12.8], "optB88-vdW": [7.4, 11.1], "HSE06-D3(BJ)": [9.9, 11.3]}}}, "fastest_reaction_by_r²SCAN+rVV10_at_400_C": {"equation": "O–H* + MoCl₅ → O–MoCl₄* + HCl", "doubts": ["Some of these results are doubtful; see the notes after them."], "sort": "exchange of its Cl with the face's O–H", "lengths_at_its_top_Å": {"O–H, parting": 1.83, "H–Cl, forming": 1.31, "Mo–O, forming": 1.96}, "reaction_energy_with_the_by_product_in_the_gas_eV": {"r²SCAN+rVV10": -0.2, "rev-vdW-DF2": -0.15, "optB88-vdW": -0.4, "HSE06-D3(BJ)": -0.35, "spread": "0.25 eV (125%)"}, "the_same_with_the_product_settled_to_a_lower_form_which_the_rates_do_not_use_eV": {"r²SCAN+rVV10": -0.67, "rev-vdW-DF2": -0.5, "optB88-vdW": -0.65, "HSE06-D3(BJ)": -0.72, "spread": "0.22 eV (33%)"}, "desorption_barrier_of_the_by_product_eV": {"r²SCAN+rVV10": 0.34, "rev-vdW-DF2": 0.31, "optB88-vdW": 0.4, "HSE06-D3(BJ)": 0.37, "spread": "0.09 eV (26%)"}, "vibrations": "calculated", "log10_prefactor_per_second_at_400_C": 13.3, "notes_on_the_results": {"doubts": ["Another proposed path, which might be lower, came to nothing in DFT."]}}, "log10_rate_of_the_fastest_reaction_per_site_per_second": {"r²SCAN+rVV10": [3.1, 1.8], "rev-vdW-DF2": [2.2, 1.6, 1.2], "optB88-vdW": [4.1, 3.7, 3.1], "HSE06-D3(BJ)": [3.8, 3.0, 2.4]}, "other_reactions": [{"equation": "MoCl₅ → MoCl₄* + Cl*", "no_result": "DFT followed it, but its top, its product or its rate was unsound, so its values are left out. As calculated it wasn't clearly faster than those that are given, though it might be."}]}}, "inhibitor_on_the_clean_surfaces": {"oxidised Cu": {"cell": "1.43 nm², 120 atoms before the gas, 1×1 k-points and 540 eV", "whole_molecule": {"held_by": "1 hydrogen bond between its N and the face's H", "shortest_distances_Å": {"its N to the face's H": 1.7}, "bader_charge_of_the_bound_molecule_e": 0.04, "binding_energy_eV": {"r²SCAN+rVV10": -0.97, "rev-vdW-DF2": -0.84, "HSE06-D3(BJ)": -1.06}, "vibrations": "calculated", "desorption": {"log10_prefactor_per_second_at_400_C": 17.5, "log10_rate_constant_per_second": {"r²SCAN+rVV10": [9.2, 11.1, 12.2], "rev-vdW-DF2": [10.5, 12.1, 13.1], "optB88-vdW": [8.6, 10.6, 11.9], "HSE06-D3(BJ)": [8.4, 10.5, 11.7], "spread": [2.1, 1.6, 1.4]}}}, "fastest_reaction_by_r²SCAN+rVV10_at_400_C": {"equation": "O–H* + SiMe₃(NMe₂) → O–SiMe₃* + HNMe₂", "sort": "exchange of its NMe₂ with the face's O–H", "lengths_at_its_top_Å": {"O–H, parting": 1.71, "H–N, forming": 1.05, "Si–O, forming": 2.33}, "barrier_eV": {"r²SCAN+rVV10": 0.76, "rev-vdW-DF2": 0.76, "optB88-vdW": 0.76, "HSE06-D3(BJ)": 0.92, "spread": "0.16 eV (21%)"}, "top_eV": {"r²SCAN+rVV10": -0.21, "rev-vdW-DF2": -0.08, "optB88-vdW": -0.28, "HSE06-D3(BJ)": -0.13, "spread": "0.20 eV (95%)"}, "reaction_energy_with_the_by_product_in_the_gas_eV": {"r²SCAN+rVV10": -1.06, "rev-vdW-DF2": -0.9, "HSE06-D3(BJ)": -1.21}, "desorption_barrier_of_the_by_product_eV": {"r²SCAN+rVV10": 0.71, "optB88-vdW": 0.75, "HSE06-D3(BJ)": 0.71}, "vibrations": "calculated", "log10_prefactor_per_second_at_400_C": 11.9}, "log10_rate_of_the_fastest_reaction_per_site_per_second": {"r²SCAN+rVV10": [0.2, 0.0, -0.1], "rev-vdW-DF2": [-1.0, -0.9, -0.8], "optB88-vdW": [0.9, 0.5, 0.4], "HSE06-D3(BJ)": [-0.5, -0.5, -0.5], "spread": [1.9, 1.4, 1.2]}, "other_reactions": [{"equation": "SiMe₃(NMe₂) → SiMe₃* + NMe₂*, with further changes of bonds", "r²SCAN+rVV10": {"top_eV": 0.48, "reaction_energy_eV": -1.39}, "notes_on_the_results": {"doubts": ["Bonds other than its own changed too, and the energies include that."]}}]}, "SiO₂": {"cell": "1.45 nm², 101 atoms before the gas, 1×1 k-points and 540 eV", "whole_molecule": {"held_by": "1 hydrogen bond between its N and the face's H", "shortest_distances_Å": {"its N to the face's H": 1.61}, "its_most_stretched_bond": "Si–N, by 3%", "bader_charge_of_the_bound_molecule_e": 0.12, "binding_energy_eV": {"r²SCAN+rVV10": -1.08, "rev-vdW-DF2": -1.06, "optB88-vdW": -1.3, "HSE06-D3(BJ)": -1.18, "ωB97M-V": -1.06, "spread": "0.24 eV (22%)"}, "vibrations": "calculated", "desorption": {"log10_prefactor_per_second_at_400_C": 18.2, "log10_rate_constant_per_second": {"r²SCAN+rVV10": [8.8, 10.9, 12.2], "rev-vdW-DF2": [9.0, 11.1, 12.4], "optB88-vdW": [6.7, 9.3, 10.9], "HSE06-D3(BJ)": [7.9, 10.2, 11.7], "ωB97M-V": [9.1, 11.1, 12.4], "spread": [2.4, 1.8, 1.5]}}}, "fastest_reaction_by_r²SCAN+rVV10_at_400_C": {"equation": "O–H* + SiMe₃(NMe₂) → O–SiMe₃* + HNMe₂", "doubts": ["Some of these results are doubtful; see the notes after them."], "sort": "exchange of its NMe₂ with the face's O–H", "lengths_at_its_top_Å": {"O–H, parting": 2.16, "H–N, forming": 1.02, "Si–O, forming": 1.93}, "barrier_eV": {"r²SCAN+rVV10": 0.45, "rev-vdW-DF2": 0.48, "optB88-vdW": 0.43, "HSE06-D3(BJ)": 0.54, "ωB97M-V": 0.38, "spread": "0.16 eV (36%)"}, "top_eV": {"rev-vdW-DF2": -0.59, "optB88-vdW": -0.87, "ωB97M-V": -0.68}, "reaction_energy_with_the_by_product_in_the_gas_eV": {"r²SCAN+rVV10": -0.99, "rev-vdW-DF2": -0.92, "optB88-vdW": -1.02, "HSE06-D3(BJ)": -1.01, "ωB97M-V": -1.0, "spread": "0.10 eV (10%)"}, "desorption_barrier_of_the_by_product_eV": {"r²SCAN+rVV10": 0.51, "rev-vdW-DF2": 0.47, "optB88-vdW": 0.66, "HSE06-D3(BJ)": 0.54, "ωB97M-V": 0.54, "spread": "0.19 eV (37%)"}, "vibrations": "calculated", "log10_prefactor_per_second_at_400_C": 12.1, "notes_on_the_results": {"doubts": ["An approximate top stands in for its transition state, so its rate is rough.", "Its top is a saddle that a separate search of ours found, and wasn't converged again here."]}}, "log10_rate_of_the_fastest_reaction_per_site_per_second": {"r²SCAN+rVV10": [3.3, 2.4, 1.7], "rev-vdW-DF2": [2.8, 2.0, 1.4], "optB88-vdW": [5.1, 4.1, 3.2], "HSE06-D3(BJ)": [3.3, 1.7], "ωB97M-V": [3.7, 2.6, 2.0]}}}, "inhibitor_layers": {"oxidised Cu": {"form": "a layer of SiC₃H₉ from SiMe₃(NMe₂), held by Si–O bonds, in place of some of the face's H (SiMe₃(NMe₂) + H* → SiC₃H₉* + C₂H₇N)", "molecules_in_the_cell": 4, "molecules_per_nm2": 2.8, "height_Å": 3.3, "bonds_to_the_face": {"Si–O": {"for_each_molecule": 1.0, "mean_Å": 1.66}}, "share_of_the_face_hidden_from_above": 0.88, "widest_opening_from_above_Å": 1.2, "widest_opening_with_one_missing_Å": 4.7, "face's_protons_left_in_the_cell": {"O–H": 4}, "energy_of_adding_the_first_eV": {"r²SCAN+rVV10": -1.06, "rev-vdW-DF2": -0.9, "HSE06-D3(BJ)": -1.21}, "loss_by_heat": {"equation": "C₃H₉OSi* + H* → C₃H₁₀OSi", "doubts": ["Some of these results are doubtful; see the notes after them."], "top_eV": {"r²SCAN+rVV10": 1.89, "rev-vdW-DF2": 1.85, "optB88-vdW": 1.92, "HSE06-D3(BJ)": 2.23, "spread": "0.38 eV (20%)"}, "reaction_energy_with_the_by_product_in_the_gas_eV": {"r²SCAN+rVV10": 3.06, "rev-vdW-DF2": 2.76, "optB88-vdW": 3.08, "HSE06-D3(BJ)": 3.81, "spread": "1.05 eV (34%)"}, "vibrations": "calculated and estimated", "log10_rate_per_molecule_per_second": {"r²SCAN+rVV10": [-9.3, -3.0, 0.9], "rev-vdW-DF2": [-6.4, -1.0, 1.9], "optB88-vdW": [-9.5, -3.2, 0.7], "HSE06-D3(BJ)": [-16.5, -8.6, -3.6], "spread": [10.1, 5.5]}, "notes_on_the_results": {"doubts": ["Another proposed path, which might be lower, came to nothing in DFT.", "Its top has no imaginary vibration among the atoms that were moved, so it's very flat, or needs more of the face to move."]}}, "loss_by_H₂": {"equation": "C₃H₉OSi* + H₂ → C₃H₁₀OSi + H*", "doubts": ["Some of these results are doubtful; see the notes after them."], "top_eV": {"r²SCAN+rVV10": 0.89, "rev-vdW-DF2": 0.87, "optB88-vdW": 0.91, "HSE06-D3(BJ)": 0.9, "spread": "0.04 eV (4%)"}, "reaction_energy_with_the_by_product_in_the_gas_eV": {"r²SCAN+rVV10": 0.51, "rev-vdW-DF2": 0.37, "optB88-vdW": 0.68, "HSE06-D3(BJ)": 0.63, "spread": "0.31 eV (61%)"}, "vibrations": "calculated", "log10_rate_per_molecule_per_second": {"r²SCAN+rVV10": [-4.9, -2.9, -1.6], "rev-vdW-DF2": [-4.7, -2.7, -1.5], "optB88-vdW": [-5.0, -3.0, -1.7], "HSE06-D3(BJ)": [-5.0, -3.0, -1.7], "spread": [0.3, 0.3, 0.2]}, "notes_on_the_results": {"doubts": ["A stretch of its way has no located saddle, and a higher one may lie there.", "This is of H₂'s binding. No bound state of the whole molecule was found."]}}}, "SiO₂": {"form": "a layer of SiC₃H₉ from SiMe₃(NMe₂), held by Si–O bonds, in place of some of the face's H (SiMe₃(NMe₂) + H* → SiC₃H₉* + C₂H₇N)", "molecules_in_the_cell": 4, "molecules_per_nm2": 2.8, "height_Å": 3.1, "bonds_to_the_face": {"Si–O": {"for_each_molecule": 1.0, "mean_Å": 1.67}}, "share_of_the_face_hidden_from_above": 0.79, "widest_opening_from_above_Å": 3.2, "widest_opening_with_one_missing_Å": 5.1, "face's_protons_left_in_the_cell": {"O–H": 2}, "energy_of_adding_the_first_eV": {"r²SCAN+rVV10": -1.06, "rev-vdW-DF2": -0.97, "optB88-vdW": -1.11, "HSE06-D3(BJ)": -1.12, "ωB97M-V": -1.06, "spread": "0.15 eV (14%)"}, "loss_by_heat": {"equation": "C₃H₉OSi* + H* → C₃H₁₀OSi", "doubts": ["Some of these results are doubtful; see the notes after them."], "top_eV": {"r²SCAN+rVV10": 1.49, "rev-vdW-DF2": 1.39, "optB88-vdW": 1.46, "HSE06-D3(BJ)": 1.59, "ωB97M-V": 1.52, "spread": "0.20 eV (13%)"}, "reaction_energy_with_the_by_product_in_the_gas_eV": {"r²SCAN+rVV10": 2.16, "rev-vdW-DF2": 1.95, "optB88-vdW": 2.21, "HSE06-D3(BJ)": 2.31, "ωB97M-V": 2.17, "spread": "0.36 eV (17%)"}, "vibrations": "calculated and estimated", "log10_rate_per_molecule_per_second": {"r²SCAN+rVV10": [-1.4, 2.0, 4.1], "rev-vdW-DF2": [-0.4, 2.7, 4.7], "optB88-vdW": [-1.5, 2.2, 4.3], "HSE06-D3(BJ)": [-2.5, 1.3, 3.5], "ωB97M-V": [-1.7, 1.8, 3.9], "spread": [2.1, 1.4, 1.2]}, "notes_on_the_results": {"doubts": ["Its top has no imaginary vibration among the atoms that were moved, so it's very flat, or needs more of the face to move.", "A path with a saddle 0.28 eV lower was passed over, for its poorer product or its other stages.", "The step C₃H₉OSi* + H* → C₃H₁₀OSi uses up a cell's 2 remaining acidic H, so by itself it can take at most 2 of its 4 molecules, and only thins the layer.", "The layer is crowded, in that its weakest molecule gains 0.4 eV less than a lone one in r²SCAN+rVV10. Any one molecule's loss can relieve that, so a fast loss may only thin the layer."]}}, "loss_by_H₂": {"equation": "C₃H₉Si* + H₂ → C₃H₁₀Si + H*", "doubts": ["Some of these results are doubtful; see the notes after them."], "top_eV": {"r²SCAN+rVV10": 2.46, "rev-vdW-DF2": 2.38, "optB88-vdW": 2.44, "HSE06-D3(BJ)": 2.45, "ωB97M-V": 2.59, "spread": "0.21 eV (9%)"}, "reaction_energy_with_the_by_product_in_the_gas_eV": {"rev-vdW-DF2": 1.13, "optB88-vdW": 1.4, "HSE06-D3(BJ)": 1.21, "ωB97M-V": 1.29}, "vibrations": "calculated", "log10_rate_per_molecule_per_second": {"rev-vdW-DF2": [-19.4, -14.2, -10.9], "optB88-vdW": [-20.0, -14.7, -11.3], "HSE06-D3(BJ)": [-14.7, -11.3], "ωB97M-V": [-21.4, -15.8, -12.2]}, "notes_on_the_results": {"doubts": ["The layer is crowded, in that its weakest molecule gains 0.4 eV less than a lone one in r²SCAN+rVV10. Any one molecule's loss can relieve that, so a fast loss may only thin the layer."]}}}}, "precursor_on_a_full_layer": {"oxidised Cu": {"note": "These take the layer as given, though r²SCAN+rVV10 doesn't show it to stay at 550 °C.", "cell": "1.43 nm², with 168 atoms in the slab and its layer, 1×1 k-points and a cutoff of 540 eV", "doubts": ["Some of these results are doubtful; see the notes after them."], "not_searched": ["The clean face's reaction MoCl₅ → MoCl₄* + Cl* wasn't searched here."], "whole_molecule": {"held_by": "the charge that it has traded with the surface, with no bond or hydrogen bond, going by distances", "shortest_distances_Å": {"its Cl to an inhibitor's H": 2.79}, "height_of_its_Mo_above_the_undisturbed_layer's_highest_heavy_atom_Å": 3.2, "bader_charge_of_the_bound_molecule_e": -0.56, "binding_energy_eV": {"r²SCAN+rVV10": -1.01, "rev-vdW-DF2": -0.78, "optB88-vdW": -0.99, "HSE06-D3(BJ)": -0.79, "spread": "0.23 eV (23%)"}, "vibrations": "estimated", "desorption": {"log10_prefactor_per_second_at_400_C": 16.4, "log10_rate_constant_per_second": {"r²SCAN+rVV10": [8.0, 9.9, 11.1], "rev-vdW-DF2": [10.3, 11.7, 12.5], "optB88-vdW": [8.2, 10.1, 11.2], "HSE06-D3(BJ)": [10.1, 11.6, 12.4], "spread": [1.8, 1.4]}}}, "fastest_reaction_by_r²SCAN+rVV10_at_400_C": {"equation": "O–H* + MoCl₅ → O–MoCl₄* + HCl", "doubts": ["Some of these results are doubtful; see the notes after them."], "sort": "exchange of its Cl with the face's O–H", "lengths_at_its_top_Å": {"O–H, parting": 1.54, "H–Cl, forming": 1.37, "Mo–O, forming": 1.81}, "barrier_eV": {"rev-vdW-DF2": 2.39, "optB88-vdW": 2.41, "HSE06-D3(BJ)": 2.22}, "top_eV": {"rev-vdW-DF2": 1.61, "optB88-vdW": 1.43, "HSE06-D3(BJ)": 1.43}, "reaction_energy_with_the_by_product_in_the_gas_eV": {"r²SCAN+rVV10": 0.37, "rev-vdW-DF2": 0.75, "optB88-vdW": 0.57, "HSE06-D3(BJ)": 0.41, "spread": "0.38 eV (103%)"}, "vibrations": "from the clean face and estimated", "log10_prefactor_per_second_at_400_C": 12.7, "notes_on_the_results": {"doubts": ["Its saddle wasn't followed down to the reactants and the products.", "In the learned potential its products didn't keep the equation's bonds while they lay together on the surface, so only their energy apart is given.", "Other bonds changed too, or an inhibitor was pushed up, and the energies include that."]}}, "log10_rate_of_the_fastest_reaction_per_site_per_second": {"rev-vdW-DF2": [-15.2, -11.8, -9.6], "optB88-vdW": [-13.4, -10.4, -8.5], "HSE06-D3(BJ)": [-13.5, -10.5, -8.5]}, "other_reactions": [{"equation": "O–[C₃H₉Si]* + MoCl₅ → O–MoCl₄* + [C₃H₉Si]Cl, where the inhibitor's group is in square brackets", "doubts": ["Some of these results are doubtful; see the notes after them."], "r²SCAN+rVV10": {"top_eV": 1.3, "reaction_energy_with_the_by_product_in_the_gas_eV": -1.61}, "notes_on_the_results": {"doubts": ["Its saddle wasn't followed down to the reactants and the products.", "In the learned potential its products didn't keep the equation's bonds while they lay together on the surface, so only their energy apart is given."]}}], "notes_on_the_results": {"doubts": ["The bound precursor is partly or wholly an ion, with no bond to the face or the layer. Such ions repel, so this binding holds only for about one to a cell, and doesn't show that they would fill the sites.", "D3's coefficients for Mo switch near these structures, by a step of about 0.08 eV for each such atom, so HSE06-D3(BJ)'s values are less sure."]}}, "SiO₂": {"note": "These take the layer as given, though r²SCAN+rVV10 doesn't show it to stay at 400 or 550 °C.", "cell": "1.45 nm², with 149 atoms in the slab and its layer, 1×1 k-points and a cutoff of 540 eV", "not_searched": ["The clean face's reaction MoCl₅ → MoCl₄* + Cl* wasn't searched here."], "whole_molecule": {"held_by": "no bond or hydrogen bond, going by distances", "shortest_distances_Å": {"its Cl to an inhibitor's H": 2.87}, "height_of_its_Mo_above_the_undisturbed_layer's_highest_heavy_atom_Å": 1.3, "bader_charge_of_the_bound_molecule_e": -0.01, "binding_energy_eV": {"r²SCAN+rVV10": -0.56, "rev-vdW-DF2": -0.51, "optB88-vdW": -0.76, "HSE06-D3(BJ)": -0.73, "spread": "0.25 eV (45%)"}, "vibrations": "estimated", "desorption": {"log10_rate_constant_per_second": {"r²SCAN+rVV10": [12.5, "at once", "at once"], "rev-vdW-DF2": [13.0, "at once", "at once"], "optB88-vdW": [10.6, 12.0, 12.8], "HSE06-D3(BJ)": [10.9, 12.2, 12.9], "spread": [2.4, null, null]}}}, "fastest_reaction_by_r²SCAN+rVV10_at_400_C": {"equation": "O–[C₃H₉Si]* + MoCl₅ → O–MoCl₄* + [C₃H₉Si]Cl, where the inhibitor's group is in square brackets", "sort": "an attack across the Si–O bond that anchors the inhibitor", "lengths_at_its_top_Å": {"Si–O, parting": 2.84, "Si–Cl, forming": 3.61, "Mo–O, forming": 1.97}, "barrier_eV": {"r²SCAN+rVV10": 1.67, "rev-vdW-DF2": 1.73, "optB88-vdW": 1.61, "HSE06-D3(BJ)": 1.74, "spread": "0.13 eV (8%)"}, "top_eV": {"r²SCAN+rVV10": 1.11, "rev-vdW-DF2": 1.22, "optB88-vdW": 0.86, "HSE06-D3(BJ)": 1.01, "spread": "0.36 eV (32%)"}, "reaction_energy_with_the_by_product_in_the_gas_eV": {"r²SCAN+rVV10": 0.11, "rev-vdW-DF2": 0.23, "optB88-vdW": 0.24, "HSE06-D3(BJ)": 0.0, "spread": "0.24 eV (218%)"}, "desorption_barrier_of_the_by_product_eV": {"r²SCAN+rVV10": 0.28, "rev-vdW-DF2": 0.19, "optB88-vdW": 0.57, "HSE06-D3(BJ)": 0.31, "spread": "0.38 eV (136%)"}, "vibrations": "estimated", "log10_prefactor_per_second_at_400_C": 12.2}, "log10_rate_of_the_fastest_reaction_per_site_per_second": {"r²SCAN+rVV10": [-12.0, -9.5, -7.8], "rev-vdW-DF2": [-13.1, -10.3, -8.5], "optB88-vdW": [-9.6, -6.3], "HSE06-D3(BJ)": [-11.1, -8.7, -7.2]}, "other_reactions": [{"equation": "O–H* + MoCl₅ → O–MoCl₄* + HCl", "doubts": ["Some of these results are doubtful; see the notes after them."], "r²SCAN+rVV10": {"top_eV": 1.68, "reaction_energy_with_the_by_product_in_the_gas_eV": 0.57}, "notes_on_the_results": {"doubts": ["Its saddle wasn't followed down to the reactants and the products."]}}]}}, "precursor_on_a_layer_with_one_molecule_missing": {"oxidised Cu": {"note": "These take the layer as given, though r²SCAN+rVV10 doesn't show it to stay at 550 °C.", "cell": "1.43 nm², with 156 atoms in the slab and its layer, 1×1 k-points and a cutoff of 540 eV", "not_searched": ["The clean face's reaction MoCl₅ → MoCl₄* + Cl* wasn't searched here."], "whole_molecule": {"held_by": "bonding of its Mo to the face's O, bonding of its Cl to the face's Cu and hydrogen bonding of its Cl to the face's H", "shortest_distances_Å": {"its Cl to the face's Cu": 2.52, "its Mo to the face's O": 2.21}, "height_of_its_Mo_above_the_undisturbed_layer's_highest_heavy_atom_Å": -1.0, "bader_charge_of_the_bound_molecule_e": -1.0, "binding_energy_eV": {"r²SCAN+rVV10": -2.44, "rev-vdW-DF2": -1.52, "optB88-vdW": -1.82, "HSE06-D3(BJ)": -2.16, "spread": "0.92 eV (38%)"}, "vibrations": "estimated", "desorption": {"log10_prefactor_per_second_at_400_C": 16.6, "log10_rate_constant_per_second": {"r²SCAN+rVV10": [-6.8, -1.6, 1.7], "rev-vdW-DF2": [2.1, 5.3, 7.4], "optB88-vdW": [-0.8, 3.1, 5.5], "HSE06-D3(BJ)": [-4.1, 0.6, 3.5], "spread": [8.9, 6.9, 5.7]}}}, "fastest_reaction_by_r²SCAN+rVV10_at_400_C": {"equation": "O–H* + MoCl₅ → O–MoCl₄* + HCl", "doubts": ["Some of these results are doubtful; see the notes after them."], "sort": "exchange of its Cl with the face's O–H", "lengths_at_its_top_Å": {"O–H, parting": 1.71, "H–Cl, forming": 1.33, "Mo–O, forming": 1.87}, "barrier_eV": {"r²SCAN+rVV10": 1.11, "rev-vdW-DF2": 0.8, "optB88-vdW": 0.81, "HSE06-D3(BJ)": 1.01, "spread": "0.31 eV (28%)"}, "top_eV": {"r²SCAN+rVV10": -1.33, "rev-vdW-DF2": -0.72, "optB88-vdW": -1.01, "HSE06-D3(BJ)": -1.15, "spread": "0.61 eV (46%)"}, "reaction_energy_with_the_by_product_in_the_gas_eV": {"r²SCAN+rVV10": -1.36, "rev-vdW-DF2": -0.97, "optB88-vdW": -1.18, "HSE06-D3(BJ)": -1.36, "spread": "0.39 eV (29%)"}, "desorption_barrier_of_the_by_product_eV": {"r²SCAN+rVV10": 0.33, "rev-vdW-DF2": 0.32, "optB88-vdW": 0.38, "HSE06-D3(BJ)": 0.37, "spread": "0.06 eV (18%)"}, "vibrations": "from the clean face and estimated", "log10_prefactor_per_second_at_400_C": 12.9, "notes_on_the_results": {"doubts": ["Other bonds changed too, or an inhibitor was pushed up, and the energies include that."]}}, "log10_rate_of_the_fastest_reaction_per_site_per_second": {"r²SCAN+rVV10": [4.0, 4.0], "rev-vdW-DF2": [4.1, 4.1, 3.9], "optB88-vdW": [4.1, 4.1, 4.0], "HSE06-D3(BJ)": [3.1, 4.1, 4.0]}, "other_reactions": [{"equation": "O–[C₃H₉Si]* + MoCl₅ → O–MoCl₄* + [C₃H₉Si]Cl, where the inhibitor's group is in square brackets", "doubts": ["Some of these results are doubtful; see the notes after them."], "r²SCAN+rVV10": {"top_eV": -0.09, "reaction_energy_with_the_by_product_in_the_gas_eV": -0.8}, "notes_on_the_results": {"doubts": ["Its saddle wasn't followed down to the reactants and the products.", "Other bonds changed too, or an inhibitor was pushed up, and the energies include that."]}}]}, "SiO₂": {"note": "These take the layer as given, though r²SCAN+rVV10 doesn't show it to stay at 400 or 550 °C.", "cell": "1.45 nm², with 137 atoms in the slab and its layer, 1×1 k-points and a cutoff of 540 eV", "not_searched": ["The clean face's reaction MoCl₅ → MoCl₄* + Cl* wasn't searched here."], "whole_molecule": {"held_by": "no bond or hydrogen bond, going by distances", "shortest_distances_Å": {"its Cl to the face's Si": 3.53}, "height_of_its_Mo_above_the_undisturbed_layer's_highest_heavy_atom_Å": 0.4, "bader_charge_of_the_bound_molecule_e": 0.0, "binding_energy_eV": {"r²SCAN+rVV10": -0.66, "rev-vdW-DF2": -0.58, "optB88-vdW": -0.86, "HSE06-D3(BJ)": -0.81, "spread": "0.28 eV (42%)"}, "vibrations": "estimated", "desorption": {"log10_prefactor_per_second_at_400_C": 16.5, "log10_rate_constant_per_second": {"r²SCAN+rVV10": [11.6, 12.7, "at once"], "rev-vdW-DF2": [12.4, "at once", "at once"], "optB88-vdW": [9.6, 11.2, 12.2], "HSE06-D3(BJ)": [10.1, 11.6, 12.5], "spread": [2.8, null, null]}}}, "fastest_reaction_by_r²SCAN+rVV10_at_400_C": {"equation": "O–H* + MoCl₅ → O–MoCl₄* + HCl", "sort": "exchange of its Cl with the face's O–H", "lengths_at_its_top_Å": {"O–H, parting": 1.31, "H–Cl, forming": 1.47, "Mo–O, forming": 1.99}, "barrier_eV": {"r²SCAN+rVV10": 0.84, "rev-vdW-DF2": 0.98, "optB88-vdW": 0.98, "HSE06-D3(BJ)": 1.0, "spread": "0.16 eV (19%)"}, "top_eV": {"r²SCAN+rVV10": 0.18, "rev-vdW-DF2": 0.41, "optB88-vdW": 0.12, "HSE06-D3(BJ)": 0.19, "spread": "0.29 eV (161%)"}, "reaction_energy_with_the_by_product_in_the_gas_eV": {"r²SCAN+rVV10": 0.12, "rev-vdW-DF2": 0.32, "optB88-vdW": 0.11, "HSE06-D3(BJ)": 0.03, "spread": "0.29 eV (242%)"}, "vibrations": "calculated and from the clean face and estimated", "log10_prefactor_per_second_at_400_C": 12.1, "notes_on_the_results": {"doubts": ["In DFT its products didn't keep the equation's bonds while they lay together on the surface, so only their energy apart is given."]}}, "log10_rate_of_the_fastest_reaction_per_site_per_second": {"r²SCAN+rVV10": [-2.1, -1.8, -1.5], "rev-vdW-DF2": [-4.3, -3.5, -3.0], "optB88-vdW": [-1.5, -1.3, -1.2], "HSE06-D3(BJ)": [-2.2, -1.9, -1.6], "spread": [2.8, 2.2, 1.8]}, "other_reactions": [{"equation": "O–[C₃H₉Si]* + MoCl₅ → O–MoCl₄* + [C₃H₉Si]Cl, where the inhibitor's group is in square brackets", "doubts": ["Some of these results are doubtful; see the notes after them."], "r²SCAN+rVV10": {"top_eV": 1.19, "reaction_energy_with_the_by_product_in_the_gas_eV": -0.05}, "notes_on_the_results": {"doubts": ["Its saddle wasn't followed down to the reactants and the products."]}}]}}, "comparison": {"about": "These are calculated steps on ideal slabs, and no forecast of whether or where a film grows, even where the methods agree. A rule that we built on such steps called 22 of 50 published cases of selective deposition rightly (44%), where always saying “no selectivity” gets 25. What follows comes from the same states as the rates above. The precursor's uptake is how often an empty site gains it for at least a second. Where the bound molecule stays that long, every collision is assumed to count, less any that a calculated saddle before that state turns back. Otherwise it's the collisions times the chance of its likeliest reaction that leaves its central atom there. It has a range where a product can fall back or carry that atom off, or where the whole molecule, if it ignored its neighbours, would fill most sites but leaves within a second, as the further step that uses that state up takes a second or no time. Where r²SCAN+rVV10 has a by-product leave within that second, its calculated exit is the further step, and gives no range. By our own criterion the inhibitor stays where a lone molecule takes the layer's form within 100 s at 100 Pa, and then can't return to the gas within a second. A form that loses an H to a metal, or an acidic one to a bare metallic nitride's N or a metal's adsorbed O (whose hop to the metal is assumed), stays instead unless it's over 0.2 eV uphill in free energy, with that H adsorbed or gone as H₂ at 0.1 Pa, and always where we lack the H's energy. The layer is then taken to be complete, unless heat removes one of its molecules, or takes one over the top of a scission on a metal (other than a β hydrogen's), within a second, which may only thin it, and the precursor then has no rate. Nor has it where a form that wouldn't last crosses such a top, or loses one of two fragments other than H, sooner than it returns to the gas. Otherwise, where no form stays the surface is taken to be clean, though a few molecules may still break there, and where only another form does, whose layer wasn't calculated, the precursor has no rate. A layer is full by our own cut-off on what a further molecule gains, and a missing molecule's site is as it was before the inhibitor came. Further bonds, cross-links and reactions of a molecule's leftover ligands are left out, and only a few sorts of loss were searched. A form that has given off a by-product is assumed not to return, though on a hydroxylated oxide it might, by taking a neighbouring OH's proton.", "the_inhibitor's_fate": {"oxidised Cu": {"r²SCAN+rVV10": ["stays", "stays", "thins or decomposes"], "rev-vdW-DF2": ["stays", "stays", "thins or decomposes"], "optB88-vdW": ["stays", "stays", "thins or decomposes"], "HSE06-D3(BJ)": ["stays", "stays", "stays"]}, "SiO₂": {"r²SCAN+rVV10": ["stays", "is thinned by heat", "is thinned by heat"], "rev-vdW-DF2": ["stays", "is thinned by heat", "is thinned by heat"], "optB88-vdW": ["stays", "is thinned by heat", "is thinned by heat"], "HSE06-D3(BJ)": ["stays", "is thinned by heat", "is thinned by heat"], "ωB97M-V": ["stays", "is thinned by heat", "is thinned by heat"]}}, "log10_of_the_precursor's_uptake_on_oxidised Cu_over_that_on_SiO₂": {"without the inhibitor": {"r²SCAN+rVV10": [1.0, 1.8, 2.2], "rev-vdW-DF2": [2.0, 2.5, 2.8], "optB88-vdW": [0.0, 0.4, 1.0], "HSE06-D3(BJ)": [0.3, 1.1, 1.6], "spread": [2.0, 2.1, 1.8]}}, "at_400_C": {"the inhibitor": "By r²SCAN+rVV10, on oxidised Cu the inhibitor stays, and on SiO₂ it is thinned by heat. On oxidised Cu H₂ removes a better-held molecule of the layer in very roughly 10^3 s (C₃H₉OSi* + H₂ → C₃H₁₀OSi + H*, +0.5 eV). What that leaves can differ from the calculated gap. On SiO₂ the inhibitor's own barrier is rough, as its top is no saddle. On SiO₂ heat removes a better-held molecule of the layer in very roughly 10^-2 s (C₃H₉OSi* + H* → C₃H₁₀OSi, +2.2 eV), but that uses up the acidic H, and so only thins it. What that leaves can differ from the calculated gap.", "without the inhibitor": "By r²SCAN+rVV10, on oxidised Cu the precursor binds by 2.9 eV and stays, and is assumed to be taken up at every collision, which is an upper limit, as any barrier on its way in is left out. On oxidised Cu the face has to rearrange to reach its bound state. On SiO₂ the precursor is taken up by reacting (O–H* + MoCl₅ → O–MoCl₄* + HCl), at about 10^2 s⁻¹. On SiO₂ that reaction may have an easier way than the one that is given, so the rate may be too low. Its calculated uptake is at least tenfold faster on oxidised Cu by r²SCAN+rVV10, rev-vdW-DF2 and HSE06-D3(BJ), but within tenfold on the two by optB88-vdW. It's over 1 s⁻¹ on both by all 4 methods."}}}